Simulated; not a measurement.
{"formula": "Sc3RuGaAl2Ge2", "space_group": "Amm2", "property": "electric field gradients and quadrupole couplings", "method": {"name": "r²SCAN", "program": "dft", "known_error": "In our tests on 74 crystals, 83 quadrupole couplings of various elements lay typically 10% from the measured ones, and within 25% four times in five, though small ones can be far off."}, "notes": ["The gradients are for atoms at rest. Vzz is the tensor's principal value of largest size. A coupling is the size of eQVzz/h, for the isotope's tabulated quadrupole moment Q (Stone, IAEA, INDC(NDS)-0833, 2021). A site's number counts its element's sites in the structure's order."], "caution": "Some of these results are doubtful; see the notes after them.", "structure": {"cell": {"a": 4.084, "b": 11.486, "c": 6.668}, "sites": [["Sc", "2a", 0, 0, 0], ["Sc", "4d", 0, 0.2089, 0.3713], ["Ru", "2a", 0, 0, 0.5858], ["Ga", "2b", 0.5, 0, 0.344], ["Al", "4e", 0.5, 0.1161, 0.6994], ["Ge", "4e", 0.5, 0.1681, 0.0801]], "relaxed_in": "r²SCAN", "starting_structure": "a calculated one from the Open Quantum Materials Database"}, "values": {"sites": {"Sc1": {"Vzz_1e21_V_per_m2": -1.79, "asymmetry": 0.92, "isotope": "45Sc", "quadrupole_coupling_size_MHz": 9.51, "highest_NQR_line_MHz": 1.85}, "Sc2": {"Vzz_1e21_V_per_m2": -1.94, "asymmetry": 0.66, "isotope": "45Sc", "quadrupole_coupling_size_MHz": 10.3, "highest_NQR_line_MHz": 2.11}, "Ru": {"Vzz_1e21_V_per_m2": 1.56, "asymmetry": 0.9, "isotope": "101Ru", "quadrupole_coupling_size_MHz": 17.3, "highest_NQR_line_MHz": 4.67}, "Ga": {"Vzz_1e21_V_per_m2": -9.78, "asymmetry": 0.46, "isotope": "69Ga", "quadrupole_coupling_size_MHz": 40.4, "highest_NQR_line_MHz": 20.9}, "Al": {"Vzz_1e21_V_per_m2": -3.38, "asymmetry": 0.5, "Vzz_axis": "along a", "isotope": "27Al", "quadrupole_coupling_size_MHz": 12.0, "highest_NQR_line_MHz": 3.44}, "Ge": {"Vzz_1e21_V_per_m2": -5.27, "asymmetry": 0.65, "isotope": "73Ge", "quadrupole_coupling_size_MHz": 25.0, "highest_NQR_line_MHz": 4.01}}}, "ground_state": {"method": "r²SCAN", "program": "dft", "energy_above_hull_meV_per_atom": 14, "magnetic_order": "none"}, "notes_on_the_results": {"notes": ["By Löwdin's projections, Al's p orbital along the axis of Vzz holds 0.96 electrons, and the two across it 0.67 each on average. These counts move charge from anions to cations, so they compare only between sites with like neighbours, and to about 0.03 electron. In our tests such counts followed large changes of a gradient, but not always those of about 10%.", "At Sc1, Sc2, Ru, Ga and Ge, a coarser mesh of k-points may change the gradient by up to a quarter, or by 0.04 × 10²¹ V/m² where it is small.", "Where the asymmetry is near 1, Vzz's sign and axis say little."]}, "run_times": {"this_property": ["r²SCAN single point with electric field gradients, 2 runs (9 atoms): 20 s (1,152 k-points) and 35 s (2,496 k-points) on 16 vCPUs (AMD EPYC).", "r²SCAN single point (9 atoms, 576 k-points): 50 s on 4 vCPUs (AMD EPYC).", "Together these used 18 vCPU-minutes."]}}